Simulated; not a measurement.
{"formula": "Pd4P", "space_group": "I4_1/a", "property": "plasma frequency and Fermi velocity", "method": {"name": "r²SCAN", "program": "The DFT code and BoltzTraP2 26.3.1", "known_error": "In our tests on 28 metals, its plasma frequencies missed the measured ones by 13% in the median and were mostly too high, most of all in the magnets Fe and FeSn, at 1.7 and 2.6 times the measured."}, "notes": ["BoltzTraP2 interpolated the bands from 534 irreducible k-points. The sums over the Fermi surface are at 300 K, without spin–orbit coupling. The plasma frequency is Drude's, unscreened. All electrons are taken to have one mean free path λ, which isn't calculated. Correlations that make electrons heavier are left out."], "structure": {"origin_choice": 2, "cell": {"a": 5.145, "c": 11.197}, "sites": [["Pd", "16f", 0.1607, 0.0038, 0.2967], ["P", "4a", 0, 0.25, 0.125]], "relaxed_in": "r²SCAN", "starting_structure": "a calculated one from the Alexandria database"}, "values": {"plasma_frequency_eV": 4.11, "rms_fermi_velocity_1e5_m_per_s": 4.93, "resistivity_times_mean_free_path_1e-16_ohm_m2": 15.1, "lowest_plasma_frequency_eV": 3.58, "highest_plasma_frequency_eV": 4.35, "resistivity_times_mean_free_path_along_best_axis_1e-16_ohm_m2": 13.7, "resistivity_times_mean_free_path_along_worst_axis_1e-16_ohm_m2": 18.9}, "ground_state": {"method": "r²SCAN", "program": "dft", "energy_above_hull_meV_per_atom": 14, "magnetic_order": "none"}, "notes_on_the_results": {"notes": ["The plasma frequency is 4.35 eV in the ab plane and 3.58 along c, with a root mean square of 4.11. On their own k-mesh, these sums have 0.39 states per eV and atom at the Fermi level.", "The resistivity times λ is 13.7 × 10⁻¹⁶ Ω m² in the ab plane and 18.9 along c, with a harmonic mean of 15.1."]}, "run_times": {"this_property": ["r²SCAN single point with band energies (10 atoms, 288 k-points, bands at 92 k-points): 23 s on 4 vCPUs (AMD EPYC).", "r²SCAN single point with band energies, 4 runs (10 atoms, 288 k-points): from 13 s (bands at 231 k-points) to 24 s (bands at 534 k-points) on 16 vCPUs (AMD EPYC), summing to 74 s.", "BoltzTraP2, band interpolation and Boltzmann transport, 3 runs (10 atoms, 7 bands): from 5 s (92 irreducible k-points) to 6 s (534 irreducible k-points) on 4 vCPUs (Intel Xeon), summing to 17 s.", "Together these used 22 vCPU-minutes."]}}